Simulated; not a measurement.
{"series": "Loss of NSi2H6 from Si(NSi2H6)Z3 as a radical, in the gas", "what_changes": "the ligand Z, which stays", "about": "These values are gathered from the members' own records, and the series may have further members that aren't given here. A pair of members is compared in the methods that have both. The methods disagree on it if two put it in opposite orders, each by more than any stated margin, and it's otherwise too close to tell if one is within that margin. Signs are counted likewise. A percentage is null where the mean size is within the margin. Agreement between methods doesn't show that they're right.", "quantities": [{"quantity": "the reaction's enthalpy at 298 K, in kJ/mol", "methods_and_checks": ["Single points, in Gaussian bases, on PBE0-D3(BJ) structures, with shared vibrational and spin–orbit terms. CCSD(T) is in a triple-zeta basis, with MP2's correction to quadruple zeta. A member may never have been made. The check that follows covers only the members that are marked as within it. On 36 measured main-group bond enthalpies (nearly all to H, halogens or alkyls, and none of them to Ga or In), ωB97M-V is off by a mean of 10 kJ/mol (3.1%), and passes the marks that were set beforehand."], "members": [{"member": "SiH3(NSi2H6) (Z = H)", "ωB97M-V": 458.8, "PBE0-D3(BJ)": 435.5, "r²SCAN-D4": 419.6, "ωB97M(2)": 463.2, "CCSD(T)": 458.7}, {"member": "SiMe3(NSi2H6) (Z = Me)", "ωB97M-V": 492.7, "PBE0-D3(BJ)": 464.8, "r²SCAN-D4": 449.6, "ωB97M(2)": 493.8, "CCSD(T)": 489.9}, {"member": "SiF3(NSi2H6) (Z = F)", "ωB97M-V": 524.0, "PBE0-D3(BJ)": 496.8, "r²SCAN-D4": 483.6, "ωB97M(2)": 523.5, "CCSD(T)": 525.5}, {"member": "SiCl3(NSi2H6) (Z = Cl)", "ωB97M-V": 488.7, "PBE0-D3(BJ)": 462.2, "r²SCAN-D4": 443.7, "ωB97M(2)": 493.6, "CCSD(T)": 490.4}, {"member": "Si(NMe2)3(NSi2H6) (Z = NMe2, dimethylamido)", "ωB97M-V": 512.6, "PBE0-D3(BJ)": 482.0, "r²SCAN-D4": 462.1, "ωB97M(2)": 510.2, "CCSD(T)": 507.0}, {"member": "Si(NSi2H6)(OMe)3 (Z = OMe, methoxo)", "ωB97M-V": 523.4, "PBE0-D3(BJ)": 494.2, "r²SCAN-D4": 477.1, "ωB97M(2)": 522.2, "CCSD(T)": 521.9}], "agreement": {"margin": 4.0, "all methods": {"on_each_member's_sign": {"agree": 6, "disagree": 0}, "on_each_pair's_order": {"agree": 13, "disagree": 0, "too_close_to_tell": 2}}, "PBE0-D3(BJ) against ωB97M-V": {"on_each_member's_sign": {"agree": 6, "disagree": 0}, "on_each_pair's_order": {"agree": 13, "disagree": 0, "too_close_to_tell": 2}, "mean_difference": -27.4, "mean_absolute_difference_as_percent_of_the_mean_size": 5.5, "mean_absolute_difference_in_changes_between_members_as_percent_of_their_mean_size": 10.1}, "r²SCAN-D4 against ωB97M-V": {"on_each_member's_sign": {"agree": 6, "disagree": 0}, "on_each_pair's_order": {"agree": 13, "disagree": 0, "too_close_to_tell": 2}, "mean_difference": -44.1, "mean_absolute_difference_as_percent_of_the_mean_size": 8.8, "mean_absolute_difference_in_changes_between_members_as_percent_of_their_mean_size": 16.9}, "ωB97M(2) against ωB97M-V": {"on_each_member's_sign": {"agree": 6, "disagree": 0}, "on_each_pair's_order": {"agree": 13, "disagree": 0, "too_close_to_tell": 2}, "mean_difference": 1.05, "mean_absolute_difference_as_percent_of_the_mean_size": 0.5, "mean_absolute_difference_in_changes_between_members_as_percent_of_their_mean_size": 12.2}, "CCSD(T) against ωB97M-V": {"on_each_member's_sign": {"agree": 6, "disagree": 0}, "on_each_pair's_order": {"agree": 13, "disagree": 0, "too_close_to_tell": 2}, "mean_difference": -1.13, "mean_absolute_difference_as_percent_of_the_mean_size": 0.4, "mean_absolute_difference_in_changes_between_members_as_percent_of_their_mean_size": 11.3}}}, {"quantity": "the length of the bond that breaks, in Å", "methods_and_checks": ["Relaxed in PBE0-D3(BJ), in the DFT code. On 33 measured gas-phase bond lengths, PBE0-D3(BJ) is off by a mean of 0.009 Å (0.5%), and passes the marks that were set beforehand."], "members": [{"member": "SiH3(NSi2H6) (Z = H)", "PBE0-D3(BJ)": 1.735}, {"member": "SiMe3(NSi2H6) (Z = Me)", "PBE0-D3(BJ)": 1.755}, {"member": "SiF3(NSi2H6) (Z = F)", "PBE0-D3(BJ)": 1.681}, {"member": "SiCl3(NSi2H6) (Z = Cl)", "PBE0-D3(BJ)": 1.691}, {"member": "Si(NMe2)3(NSi2H6) (Z = NMe2, dimethylamido)", "PBE0-D3(BJ)": 1.737}, {"member": "Si(NSi2H6)(OMe)3 (Z = OMe, methoxo)", "PBE0-D3(BJ)": 1.712}]}]}